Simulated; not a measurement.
{"material": "amorphous SiO₂/largely crystalline HfO₂ with an oxide layer of 75% Ti and 25% Lu", "family": "dipole layers between amorphous silica and largely crystalline hafnia", "design": {"dopant": "Ti", "codopant": "Lu", "share": 25}, "added_cations_1e14_per_cm2": {"Lu": 1.81, "Ti": 5.44}, "method": "Learned potentials made this structure. NEP89 quenched the two films, and PET-MAD relaxed them, and then, with every mass set to 25 u, melted the middle of the stack at 5000 K, held it at 3200 K for 4.5 ps, cooled it to 1400 K in 9 ps and then to 100 K, and relaxed it. r²SCAN at 500 eV (PAW, Γ point, dipole correction) then relaxed it for up to 12 steps, towards 0.12 eV/Å. Atoms tagged 0 stayed where the potentials put them, and those tagged 2 moved as one body. The undoped stacks' and crystalline oxides' values were calculated beforehand in the DFT code, with the same PAW files. A threshold shift is the vacuum step of a blank, which is the same stack with a layer of HfO₂, less this stack's.", "check_against_measurements": "This method missed its check: for six elements, differences between mean shifts were 0.32 V off, where 0.25 was allowed and predicting no change gives 0.44. That supports a large change's direction, and not its size. The other quantities are unchecked. No measured shift was compared for Lu. Measured with Ti alone, in other stacks: about +0.25 V for 1 nm of its oxide (Maeng et al., Applied Physics Letters 96, 082905, 2010).", "limits": "There is no silicon channel, gate metal or fixed charge, and the layer was put at the interface by hand. The potentials have no explicit long-range electrostatics. PET-MAD's energies favour large dipoles more than r²SCAN's do, so it probably exaggerates differences between layers. The slab's free faces can set its gap. The melt's height is fixed by an assumed volume for each oxide, which the added thickness mostly repeats.", "note": "This is one small glass. Its step scatters from glass to glass by 0.6 to 1.2 V, depending on the layer, so only the mean of many is a prediction. A state's shares are as the DFT code divides it among the atoms, and another division would give other shares.", "zero_of_the_shifts": "The blank only adds HfO₂ to HfO₂, which should shift nothing, yet its vacuum step lies 0.26 ± 0.05 V from that of the stack with no layer, for an unknown cause. So the zero of these shifts is unsure by about that much, and those from the blank were mostly more negative than the measured ones. This layer's mean shift is negative from the blank and positive from the stack with no layer, so the calculation doesn't show which way it moves a threshold.", "threshold_shift_of_all_cells_V": {"mean": -0.099, "standard_error": 0.064, "cells": 126, "mean_from_the_stack_with_no_layer": 0.167}, "r2SCAN": {"vacuum_step_hafnia_less_silica_eV": -1.204, "slab_gap_eV": 2.816, "highest_filled_state_shares": {"O": 0.92, "Si": 0.0, "Hf": 0.03, "Ti": 0.02, "Lu": 0.03}, "lowest_empty_state_shares": {"O": 0.17, "Si": 0.01, "Hf": 0.01, "Ti": 0.8, "Lu": 0.0}, "threshold_shift_V": 0.288, "largest_force_left_eV_per_angstrom": 0.087, "dopants": {"Lu": {"effective_coordination_number": 5.33, "oxygen_bond_angstrom": 2.206, "share_of_its_oxygens_on_Si": 0.09, "share_of_its_oxygens_on_Hf": 0.64}, "Ti": {"effective_coordination_number": 4.2, "oxygen_bond_angstrom": 1.858, "share_of_its_oxygens_on_Si": 0.36, "share_of_its_oxygens_on_Hf": 0.41}}, "Si_O_Si_bridges": 44, "oxygens_on_one_Si": 8, "O_O_bonds": 0}, "structure_from_the_learned_potentials": {"cell_angstrom": [10.5, 10.5, 30.0], "elements": "O O O O O O O O O O Si O O Si O Si O Si Si Si O O Si O Si Si O O O O O O O O O Si Si Si Si O O O O Si Si Si Si O O O O O O Si O Si Si Si O Si Si O O O Si O O O O O O O O O Hf O O Hf O O O O Hf Hf O Hf Hf O O O O O O O Hf Hf Hf O O O Hf O O O O Hf O O O O O Hf Hf O O O O Hf O O O Hf Hf O O Hf Hf O O O Hf O Hf O O Hf Hf O Hf O Hf O O O O O O Ti O O O O O O Ti O Ti O Ti O Ti Ti O O O Lu Lu", "tags": "11111101011001100110110011000111111010000000110010101101010001010100000021221212222211112112111112211221111222121222221121212211222221111121221111111111111111111111111", "positions_angstrom": [[2.81, 8.124, 17.238], [4.15, 10.376, 15.812], [10.035, 2.633, 11.355], [0.954, 0.516, 10.72], [9.64, 5.768, 11.793], [7.862, 6.128, 13.63], [4.453, 9.65, 7.248], [2.105, 8.673, 14.564], [8.537, 1.467, 6.799], [8.061, 7.42, 10.605], [4.697, 5.836, 12.184], [7.376, 3.233, 5.486], [0.946, 4.693, 7.488], [3.21, 5.177, 14.826], [5.653, 0.099, 11.009], [6.876, 3.673, 9.41], [5.668, 2.308, 7.011], [1.808, 2.684, 13.537], [1.017, 2.173, 10.774], [7.638, 4.477, 6.527], [7.578, 4.752, 10.41], [6.969, 2.126, 9.916], [7.037, 1.801, 6.271], [3.736, 7.984, 9.307], [7.11, 4.637, 13.516], [10.196, 10.235, 10.026], [4.227, 7.091, 6.9], [0.634, 2.072, 7.079], [2.06, 8.692, 7.381], [8.905, 9.934, 10.941], [2.809, 3.769, 14.155], [3.858, 5.574, 10.772], [4.246, 9.721, 13.012], [6.32, 10.219, 17.526], [9.319, 8.189, 12.762], [10.15, 5.696, 7.512], [8.222, 8.667, 11.675], [1.544, 3.213, 7.817], [5.978, 0.838, 9.658], [6.539, 0.26, 5.894], [0.088, 8.867, 9.214], [5.784, 6.479, 8.877], [7.687, 3.846, 8.025], [4.573, 2.698, 8.137], [5.753, 10.223, 12.572], [4.665, 6.847, 10.019], [0.469, 8.68, 7.632], [9.09, 5.178, 6.386], [5.322, 7.218, 11.494], [5.279, 3.87, 9.052], [2.094, 2.539, 11.937], [10.352, 9.984, 6.856], [10.437, 6.648, 14.41], [9.56, 2.668, 12.929], [9.738, 0.863, 8.986], [9.411, 6.644, 13.186], [5.798, 6.813, 7.269], [8.722, 5.929, 10.417], [4.536, 1.378, 9.093], [9.944, 0.983, 7.386], [3.575, 8.362, 7.718], [6.923, 9.07, 12.539], [6.461, 5.6, 6.44], [1.94, 1.194, 14.228], [6.073, 9.755, 7.111], [6.488, 4.682, 15.014], [9.519, 5.755, 9.005], [6.605, 8.215, 6.959], [3.15, 3.108, 7.476], [6.627, 10.364, 8.527], [1.504, 2.949, 9.405], [10.481, 7.232, 7.114], [4.71, 1.384, 22.696], [10.408, 7.384, 17.276], [1.208, 8.105, 24.086], [1.205, 9.358, 22.503], [8.855, 10.166, 18.646], [6.456, 5.52, 22.986], [1.401, 2.566, 18.796], [1.21, 6.633, 22.698], [6.456, 4.145, 24.456], [8.204, 9.36, 22.503], [9.957, 5.522, 22.986], [4.709, 2.853, 24.088], [1.231, 10.488, 18.924], [1.27, 3.966, 20.356], [10.11, 1.381, 18.866], [10.015, 5.254, 20.864], [8.207, 6.636, 22.696], [1.157, 5.412, 18.837], [4.14, 4.712, 16.086], [1.211, 4.107, 22.506], [6.494, 10.471, 20.536], [2.948, 2.694, 20.793], [8.912, 8.929, 17.011], [1.196, 9.221, 20.455], [2.88, 1.272, 19.337], [2.959, 1.705, 24.514], [2.957, 4.146, 24.464], [2.821, 7.982, 20.225], [8.226, 3.681, 20.413], [9.953, 1.707, 24.513], [2.959, 6.957, 24.514], [6.507, 7.962, 20.629], [8.259, 5.115, 18.984], [6.548, 6.437, 19.209], [6.395, 5.246, 20.855], [6.457, 9.397, 24.461], [8.208, 1.388, 22.688], [4.708, 6.635, 22.694], [10.255, 1.594, 16.82], [9.955, 0.271, 22.987], [4.702, 3.777, 20.421], [6.456, 6.954, 24.513], [9.957, 6.956, 24.512], [4.714, 9.36, 22.501], [4.705, 4.108, 22.505], [2.957, 0.271, 22.986], [2.962, 10.473, 20.934], [10.044, 2.748, 20.461], [1.206, 1.383, 22.703], [4.673, 9.003, 20.347], [4.709, 8.104, 24.086], [9.928, 10.487, 20.887], [2.958, 9.398, 24.455], [8.207, 2.855, 24.082], [6.389, 1.253, 18.875], [6.434, 2.708, 20.582], [8.208, 4.112, 22.5], [6.462, 1.704, 24.511], [8.207, 8.105, 24.087], [9.956, 4.148, 24.457], [6.46, 0.268, 22.985], [3.061, 5.226, 20.719], [8.317, 0.078, 15.815], [9.882, 6.362, 19.054], [8.264, 9.149, 20.332], [6.66, 5.912, 17.127], [1.207, 2.856, 24.09], [4.597, 2.259, 18.893], [2.958, 5.518, 22.991], [9.952, 9.398, 24.458], [10.115, 7.949, 20.295], [4.954, 7.678, 18.675], [6.23, 2.563, 16.875], [0.323, 3.342, 13.737], [8.18, 3.508, 13.147], [3.072, 10.135, 14.325], [0.05, 9.427, 15.848], [9.45, 1.228, 13.637], [6.128, 0.88, 13.594], [4.155, 10.154, 18.76], [5.261, 7.844, 15.82], [3.944, 6.028, 13.612], [9.981, 0.64, 15.347], [8.18, 2.2, 18.87], [5.678, 4.283, 16.865], [8.153, 7.712, 18.69], [4.383, 8.948, 17.141], [2.12, 6.07, 15.591], [6.628, 6.757, 15.487], [1.034, 7.561, 15.63], [4.959, 4.932, 18.672], [7.97, 7.826, 15.691], [5.865, 4.733, 12.48], [3.078, 6.425, 18.734], [6.307, 0.786, 15.658]]}, "structure_after_r2SCAN": {"cell_angstrom": [10.5, 10.5, 30.0], "elements": "O O O O O O O O O O Si O O Si O Si O Si Si Si O O Si O Si Si O O O O O O O O O Si Si Si Si O O O O Si Si Si Si O O O O O O Si O Si Si Si O Si Si O O O Si O O O O O O O O O Hf O O Hf O O O O Hf Hf O Hf Hf O O O O O O O Hf Hf Hf O O O Hf O O O O Hf O O O O O Hf Hf O O O O Hf O O O Hf Hf O O Hf Hf O O O Hf O Hf O O Hf Hf O Hf O Hf O O O O O O Ti O O O O O O Ti O Ti O Ti O Ti Ti O O O Lu Lu", "tags": "11111101011001100110110011000111111010000000110010101101010001010100000021221212222211112112111112211221111222121222221121212211222221111121221111111111111111111111111", "positions_angstrom": [[3.13, 7.651, 17.054], [4.339, 10.02, 15.7], [10.154, 2.574, 11.331], [1.036, 0.467, 10.652], [9.719, 5.697, 11.685], [7.903, 5.904, 13.459], [4.453, 9.65, 7.248], [2.35, 8.285, 14.403], [8.537, 1.467, 6.799], [8.089, 7.399, 10.584], [4.688, 5.606, 12.078], [7.376, 3.233, 5.486], [0.946, 4.693, 7.488], [3.335, 4.794, 14.809], [5.666, 0.012, 10.953], [6.876, 3.673, 9.41], [5.668, 2.308, 7.011], [1.919, 2.383, 13.549], [1.121, 2.114, 10.759], [7.638, 4.477, 6.527], [7.593, 4.739, 10.402], [6.96, 2.127, 9.929], [7.037, 1.801, 6.271], [3.736, 7.984, 9.307], [7.152, 4.404, 13.294], [10.223, 10.234, 10.019], [4.227, 7.091, 6.9], [0.634, 2.072, 7.079], [2.06, 8.692, 7.381], [8.979, 9.904, 10.986], [3.011, 3.287, 14.31], [3.822, 5.489, 10.662], [4.304, 9.54, 12.897], [6.692, 9.845, 17.35], [9.336, 8.066, 12.771], [10.15, 5.696, 7.512], [8.286, 8.616, 11.673], [1.544, 3.213, 7.817], [5.978, 0.838, 9.658], [6.539, 0.26, 5.894], [0.088, 8.867, 9.214], [5.784, 6.479, 8.877], [7.687, 3.846, 8.025], [4.573, 2.698, 8.137], [5.782, 10.118, 12.499], [4.639, 6.808, 10.01], [0.469, 8.68, 7.632], [9.09, 5.178, 6.386], [5.308, 7.049, 11.512], [5.279, 3.87, 9.052], [2.215, 2.39, 11.939], [10.352, 9.984, 6.856], [10.528, 6.375, 14.254], [9.682, 2.487, 12.892], [9.738, 0.863, 8.986], [9.461, 6.498, 13.093], [5.798, 6.813, 7.269], [8.731, 5.909, 10.389], [4.536, 1.378, 9.093], [9.944, 0.983, 7.386], [3.575, 8.362, 7.718], [6.961, 8.987, 12.499], [6.461, 5.6, 6.44], [1.946, 0.838, 14.144], [6.073, 9.755, 7.111], [6.513, 4.412, 14.779], [9.519, 5.755, 9.005], [6.605, 8.215, 6.959], [3.15, 3.108, 7.476], [6.627, 10.364, 8.527], [1.504, 2.949, 9.405], [10.481, 7.232, 7.114], [5.179, 0.947, 22.459], [10.692, 7.082, 17.066], [1.677, 7.668, 23.848], [1.674, 8.922, 22.265], [9.162, 9.853, 18.478], [6.926, 5.084, 22.748], [1.856, 2.156, 18.563], [1.679, 6.197, 22.46], [6.925, 3.709, 24.218], [8.673, 8.924, 22.265], [10.426, 5.085, 22.748], [5.178, 2.416, 23.85], [1.652, 10.066, 18.693], [1.721, 3.555, 20.114], [10.558, 0.988, 18.67], [10.45, 4.839, 20.617], [8.676, 6.2, 22.458], [1.568, 5.004, 18.589], [4.286, 4.601, 16.128], [1.68, 3.671, 22.268], [6.952, 10.051, 20.354], [3.389, 2.253, 20.565], [9.146, 8.642, 16.803], [1.651, 8.783, 20.216], [3.323, 0.842, 19.105], [3.428, 1.269, 24.276], [3.426, 3.71, 24.226], [3.247, 7.522, 19.988], [8.694, 3.321, 20.17], [10.422, 1.27, 24.275], [3.428, 6.52, 24.276], [6.914, 7.533, 20.416], [8.696, 4.755, 18.727], [6.977, 6.037, 18.989], [6.877, 4.809, 20.622], [6.926, 8.96, 24.224], [8.677, 0.952, 22.45], [5.177, 6.199, 22.457], [10.623, 1.232, 16.626], [10.424, -0.166, 22.749], [5.165, 3.301, 20.211], [6.925, 6.518, 24.275], [10.426, 6.52, 24.274], [5.183, 8.923, 22.263], [5.174, 3.672, 22.267], [3.426, -0.166, 22.748], [3.413, 10.034, 20.699], [10.502, 2.337, 20.252], [1.676, 0.947, 22.465], [5.065, 8.539, 20.115], [5.178, 7.668, 23.848], [10.389, 10.061, 20.653], [3.427, 8.961, 24.217], [8.676, 2.418, 23.844], [6.945, 0.833, 18.742], [6.932, 2.282, 20.391], [8.677, 3.676, 22.262], [6.931, 1.267, 24.273], [8.676, 7.669, 23.849], [10.425, 3.712, 24.22], [6.929, -0.168, 22.748], [3.519, 4.776, 20.464], [8.585, -0.196, 15.638], [10.31, 5.974, 18.795], [8.696, 8.723, 20.128], [7.012, 5.54, 16.899], [1.676, 2.42, 23.852], [5.097, 1.744, 18.74], [3.427, 5.082, 22.753], [10.422, 8.961, 24.22], [10.551, 7.541, 20.04], [5.362, 7.243, 18.425], [6.542, 2.286, 16.628], [0.454, 3.091, 13.758], [8.284, 3.313, 13.038], [3.189, 9.823, 14.267], [0.282, 9.105, 15.626], [9.56, 1.011, 13.498], [6.141, 0.782, 13.514], [4.491, 9.661, 18.531], [5.527, 7.522, 15.563], [3.924, 5.608, 13.504], [10.266, 0.342, 15.142], [8.654, 1.892, 18.614], [5.955, 3.977, 16.644], [8.531, 7.353, 18.477], [4.649, 8.535, 16.953], [2.135, 5.631, 15.448], [6.889, 6.451, 15.289], [1.207, 7.207, 15.442], [5.408, 4.475, 18.484], [8.234, 7.526, 15.488], [5.887, 4.502, 12.284], [3.525, 5.924, 18.441], [6.545, 0.464, 15.524]]}, "run_times": ["melt and quench of 2 cells with the learned potential PET-MAD, 64 runs (167 atoms): 2,076 to 5,847 s each on 4 vCPUs (AMD EPYC, Intel Xeon).", "r²SCAN relaxation, 128 runs (167 atoms): 122 to 1,165 s each on 16 vCPUs (AMD EPYC, Intel Xeon).", "HSE06 single point, 4 runs (167 atoms): 754 to 1,381 s each on 16 vCPUs (Intel Xeon)."]}